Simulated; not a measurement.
{"step": "CHCHCH2O* + O* → CCHCH2O* + OH*", "face": "Co(0001)", "about": "Part of a network of reactions for the thermal atomic layer deposition of Co on itself. The slab was cut from the crystal at rev-vdW-DF2's lattice (a = 2.478, c = 4.003 Å), and is 6.0 Å thick, with its lowest 50% of atoms held. It's a magnet in rev-vdW-DF2, with up to 1.7 μB on an atom, and the learned potentials that proposed its structures take no spin. In rev-vdW-DF2's tests of this slab with Cl, CO and an adatom, a finer k-mesh than the energies' moved an energy of adsorption by up to 0.02 eV (1.2%), a wider cell (where the site was the same) by 0.01 eV (0.7%), and more held layers by 0.02 eV (0.9%), where the percentages are of those energies' mean size. r²SCAN+rVV10 makes the clean slab a stronger magnet than rev-vdW-DF2 does (1.80 μB an atom against 1.67), and can stand apart on it: counted from CH₄ and H₂, it puts a C atom 0.67 eV higher, against at most 0.13 on the pure metals without spin.", "method": "Plane-wave PAW DFT in our DFT code. rev-vdW-DF2 made the structures and vibrations, from starts that learned potentials proposed, and r²SCAN+rVV10, optB88-vdW and RPBE are single points on those structures. optB88-vdW is close kin to rev-vdW-DF2, so their agreement shows little, and RPBE has no dispersion, so it binds large fragments too weakly. A star marks what is adsorbed. Each fragment is alone in its cell on a clean face, where a film that grows is crowded and rough. Energies are electronic, with no zero-point energy unless they say so. The slab is Co64, with its lowest 32 atoms held, in a cell of 0.85 nm² by 22.5 Å, with a dipole correction. Its k-mesh is 2×2 shifted for structures and 3×3 shifted for energies, which are extrapolated from a Gaussian smearing of 0.2 eV. Each energy had a search for lower electronic states. rev-vdW-DF2's also tested for a magnet, and the other methods have spin only where it found one. Wavenumbers are with the slab held still, so by the reduced mass the stretch of a bond to one of its atoms is too low, by up to about half where that atom is much the lighter. Reactants and products are each at their lowest found, and apart, from runs that aren't among those timed here. Atoms count as bonded within 1.22 times the sum of their covalent radii plus 0.1 Å, and hollows of different stacking aren't told apart.", "search": "The learned potential PET-MAD began 18 scans and 40 guesses with the bonds half made, and refined the lowest, which it also tried at 24 other places. Another learned potential climbed from 32 copies of the lowest tops. DFT tried 3 of the lowest paths, and a lower one may exist. Moves between sites and conformers are taken to be faster than the step. One calculator jumped between all these structures, which is the likely cause of any warning on its trajectory's energy.", "known_errors": ["Against 15 barriers of small molecules on Ru, Rh, Ir and NiAl, derived from measurements (three are those of functionals that match molecular beams, one of them RPBE), the mean absolute error was 0.41 eV (46% of the mean size) in rev-vdW-DF2, 0.50 (55%) in r²SCAN+rVV10, 0.35 (39%) in optB88-vdW and 0.16 (18%) in RPBE. On average rev-vdW-DF2 put the 7 from the gas 0.56 eV (77%) too low, the 5 splittings on the surface 0.29 eV (31%) too low and the 3 recombinations 0.28 eV (22%) too high. In rev-vdW-DF2, 29 differences between them of over 0.2 eV (0.87 on average) were 58% off, and 86% had the right sign. So rev-vdW-DF2 missed our pass mark (0.2 eV and 25%, with differences under 50% off and 85% right in sign). RPBE met it. Trends between faces are barely tested. No measured case had a halogen, a precursor or a large ligand, or was on Mo or a silicide.", "A random 162 steps were searched again on PET-MAD alone, about three times as hard and from another seed. In rev-vdW-DF2 its top was over 0.1 eV lower (about 14% of a typical barrier) in 24, and that much higher in 11. Only 10 of the lower ones were converged saddles that lead to the products, and those were at most 0.5 eV lower.", "As a test of the program alone, VASP made r²SCAN+rVV10 single points on the same structures for 1099 steps of smaller fragments without spin. Its barriers differed from our DFT code's by a mean 0.004 eV (0.6% of their mean size), and by at most 0.03."], "outcome": "The top is a saddle that was converged on DFT's forces, with a negative curvature along its mode. DFT relaxations from its two sides gave the structures before and after it. Those could stop at 0.05 eV/Å, so either may be a shelf and no true minimum.", "top_above_the_reactants_eV": {"rev-vdW-DF2": 0.98, "r²SCAN+rVV10": 0.93, "optB88-vdW": 1.03, "RPBE": 0.99, "range": "0.10 eV, 10% of their mean size (0.10 eV without RPBE)"}, "reaction_energy_eV": {"rev-vdW-DF2": 0.02, "r²SCAN+rVV10": -0.25, "optB88-vdW": 0.02, "RPBE": 0.02, "range": "0.27 eV, of values near zero (0.27 eV without RPBE)", "signs": "too near zero to tell"}, "rates": {"about": "By transition-state theory, at kT/h over the highest in free energy of the top and the two sides, with no tunnelling, diffusion or count of equivalent paths. Where two fragments meet, a constant is per site, and is to be multiplied by both coverages. The adsorbate's atoms vibrate harmonically on a rigid slab, with imaginary modes and those under 50 cm⁻¹ raised to that, which understates the entropy of what is loosely bound.", "°C": [200, 300, 400], "forward": {"rev-vdW-DF2_zero_point_change_to_the_top_eV": -0.12, "rev-vdW-DF2_prefactor_over_the_top_at_300_°C_per_s": "1.0e+13", "log10_rate_constant_per_s": {"rev-vdW-DF2": [3.8, 5.5, 6.7], "r²SCAN+rVV10": [4.4, 6.0, 7.1], "optB88-vdW": [3.4, 5.1, 6.3], "RPBE": [3.8, 5.4, 6.6], "range": [1.0, 0.9, 0.8], "range_without_RPBE": [1.0, 0.9, 0.8]}}, "backward": {"rev-vdW-DF2_zero_point_change_to_the_top_eV": -0.14, "rev-vdW-DF2_prefactor_over_the_top_at_300_°C_per_s": "5.5e+12", "log10_rate_constant_per_s": {"rev-vdW-DF2": [4.0, 5.5, 6.6], "r²SCAN+rVV10": [1.7, 3.6, 5.0], "optB88-vdW": [3.5, 5.1, 6.3], "RPBE": [3.9, 5.5, 6.6], "range": [2.3, 1.9, 1.6], "range_without_RPBE": [2.3, 1.9, 1.6]}}}, "in_rev-vdW-DF2": {"apart": {"CHCHCH2O*": "C to 3 Co; H to 1 Co; C to 1 Co; O to 2 Co", "O*": "O to 3 Co", "CCHCH2O*": "C to 3 Co; C to 1 Co; O to 3 Co", "OH*": "O to 3 Co"}, "along_the_path": {"before": {"eV_against_the_top_on_the_structures_mesh": -0.72, "parting_C1–H2_Å": 1.12, "forming_H2–O9_Å": 2.15, "bonded": "C to 3 Co; C to 1 Co; O to 3 Co (×2)"}, "top": {"eV_against_the_top_on_the_structures_mesh": 0.0, "parting_C1–H2_Å": 1.43, "forming_H2–O9_Å": 1.29, "bonded": "C to 3 Co; H to 1 Co; C to 1 Co; O to 2 Co; O to 3 Co"}, "after": {"eV_against_the_top_on_the_structures_mesh": -0.73, "parting_C1–H2_Å": 3.07, "forming_H2–O9_Å": 0.97, "bonded": "C to 3 Co; C to 1 Co; O to 2 Co; O to 3 Co"}}, "at_the_top": {"bonds_to_the_slab_Å": {"C1–Co(s)": [1.89, 1.95, 2.03], "H2–Co(s)": [1.8], "C3–Co(s)": [2.12], "O8–Co(s)": [1.94, 1.97], "O9–Co(s)": [1.9, 1.92, 2.07]}, "own_bonds_Å": {"C1–C3": 1.41, "C3–H4": 1.1, "C3–C5": 1.52, "C5–H6": 1.1, "C5–H7": 1.1, "C5–O8": 1.44}, "bader_charge_e": -1.77, "bader_charges_e": {"C1": -0.6, "H2": 0.38, "C3": -0.11, "H4": 0.04, "C5": 0.48, "H6": 0.03, "H7": 0.03, "O8": -1.04, "O9": -0.99}, "work_function_eV": {"clean": 5.21, "with_it": 4.71}, "d_band_centre_of_the_bonded_atoms_when_clean_eV": -1.39, "moment_of_the_cell_μB": {"clean": 106.89, "with_it": 105.77}, "largest_move_of_a_slab_atom_Å": 0.1, "wavenumbers_cm-1": "1535i 123 162 248 287 295 325 355 371 450 482 507 602 769 843 876 937 984 1186 1200 1281 1337 1390 1422 2909 2968 3003", "structure_Å": "C1 0.00 0.00 1.33; H2 -0.65 1.24 1.65; C3 1.04 -0.53 2.11; H4 1.66 0.17 2.68; C5 1.10 -1.97 2.61; H6 1.97 -2.10 3.27; H7 0.18 -2.22 3.17; O8 1.22 -2.92 1.53; O9 -1.35 2.28 1.34; Co(s) -1.25 -0.63 0.05; Co(s) 1.33 -0.52 0.01; Co(s) 0.09 1.57 0.05; Co(s) -0.02 -2.76 0.04; Co(s) 2.53 -2.74 0.08; Co(s) -2.53 1.54 0.05; Co(s) -1.19 3.72 0.08"}}, "run_times": ["a search for a fragment's poses with the learned potential PET-MAD (72 atoms): 394 s on 16 vCPUs (AMD EPYC).", "a search for a step's saddles with the learned potential PET-MAD (73 atoms): 1,831 s on 16 vCPUs (Intel Xeon).", "rev-vdW-DF2 search for a saddle and its ends in our DFT code, with the learned potential PET-MAD choosing the steps (73 atoms): 1,517 s on 16 vCPUs (AMD EPYC).", "rev-vdW-DF2 relaxation of a slab in our DFT code (64 atoms): 82 s on 16 vCPUs (Intel Xeon).", "rev-vdW-DF2 single point on a slab in our DFT code, with a search for lower electronic states, 3 runs (64 to 73 atoms): 138 to 294 s each on 16 vCPUs (AMD EPYC, Intel Xeon).", "r²SCAN+rVV10 single point on a slab in our DFT code, with a search for lower electronic states, 2 runs (64 to 73 atoms): 241 to 980 s each on 16 vCPUs (AMD EPYC, Intel Xeon).", "optB88-vdW single point on a slab in our DFT code, with a search for lower electronic states, 2 runs (64 to 73 atoms): 147 to 277 s each on 16 vCPUs (AMD EPYC, Intel Xeon).", "RPBE single point on a slab in our DFT code, with a search for lower electronic states, 2 runs (64 to 73 atoms): 124 to 161 s each on 16 vCPUs (AMD EPYC).", "searches for saddles and their ends with a learned potential, and not DFT (73 atoms): 14 s on one shared H100.", "rev-vdW-DF2 force constants of an adsorbate by finite differences in our DFT code, 2 runs (73 atoms): 529 to 585 s each on 16 vCPUs (AMD EPYC)."]}